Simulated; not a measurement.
{"formula": "Zn2SnSiP4", "space_group": "I-4", "property": "self-trapping of a carrier as a small polaron", "of": {"carrier": "electron"}, "method": {"name": "r²SCAN supercell at one k-point, searched from several distortions in PBEsol, with the carrier's self-interaction avoided by taking its energy from an orbital of the distorted, neutral cell and its forces from a run with a twentieth of it", "program": "VASP 6.6.1, with our DFT code for the permittivities", "known_error": "In 34 cases in oxides and halides, of which only three were free holes, it agreed with measurement on whether a carrier traps itself."}, "notes": ["A starting distortion around a single atom was calculated for Sn, Zn and Si, and for no other element.", "Only a few of the crystal's bonds and sites were distorted, so a trap elsewhere isn't ruled out.", "The values leave out spin–orbit coupling.", "The remaining notes are on the crystal's structure and ground state.", "The gap in r²SCAN is typically 20 to 30% too narrow, by our tests."], "structure": {"cell": {"a": 5.512, "c": 10.9}, "sites": [["Zn", "2a", 0, 0, 0], ["Zn", "2c", 0, 0.5, 0.25], ["Sn", "2b", 0, 0, 0.5], ["Si", "2d", 0, 0.5, 0.75], ["P", "8g", 0.2284, 0.2482, 0.8667]], "relaxed_in": "r²SCAN", "starting_structure": "a calculated one from the Open Quantum Materials Database"}, "values": {"trapping_energy_eV": 0.0}, "ground_state": {"method": "r²SCAN", "program": "our DFT code", "energy_above_hull_meV_per_atom": 9, "magnetic_order": "none"}, "notes_on_the_results": {"notes": ["The supercell has 48 atoms, and its images lie 10.3 Å apart. In that cell, at one mean-value k-point, away from Γ, VASP relaxed four starting distortions with PBEsol, in which none bound the electron, and then the likeliest of them with r²SCAN. In r²SCAN, at that k-point, the undistorted cell's lowest empty orbital is 43% on P, 38% on Sn and 14% on Zn, counting only what lies within spheres about the atoms, which would miss much of it if it is s-like.", "No self-trapped electron was found. From the likeliest starting structure it spread too far to count as localised in both functionals, even when the forces that it exerts on the atoms were artificially increased. So the trapping energy is given as 0. A large polaron, wider than the cell, isn't ruled out."]}, "run_times": {"this_property": ["Our DFT code, r²SCAN single point (8 atoms, 4×4×4 k-mesh): 6 s on 4 vCPUs (Intel Xeon 6975P-C).", "Our DFT code, r²SCAN DFPT Γ-point phonons, permittivity and Born charges with their ground state (8 atoms, 5×5×5 k-mesh, further k-points of its own for the field's response): 18 s on 16 vCPUs (AMD EPYC).", "pydefect, finite-size charge corrections: 3 s on 4 vCPUs (AMD EPYC)."]}}